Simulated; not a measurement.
{"molecule": "SeH(NHMe)", "what": "The cross section and rate for the ionisation of hydrido(methylamido)selenium by electrons, with its polarisability, in the gas", "formula": "CH5NSe", "ligands": {"NHMe": "methylamido"}, "about": "Each species is calculated as one molecule in vacuum, in its lowest form found. Molecules are chosen to fill series, and some have never been made.", "series": ["The ions of MH(NHMe), in the gas", "The ions of Se(NHMe)X, in the gas", "The ions of SeHX, in the gas", "The ions of SeH₂₋ₙ(NHMe)ₙ, in the gas"], "method": {"structure": "The lowest form found of the neutral, a singlet, from starts that the learned potential OrbMol-v2 proposed. It was relaxed in ωB97X-D3(BJ), in PySCF.", "cross_section": "The binary-encounter-Bethe (BEB) model of Kim and Rudd (Phys. Rev. A 50, 3954), a formula with no fitted constant, on the binding and kinetic energies of Hartree–Fock orbitals from PySCF 2.15.1. Those are in def2-TZVP. The level with the largest share (92%) of the orbital that ωB97X-D3(BJ)'s ion lacks is moved to ωB97M-V's vertical ionisation energy, as is any that lies above that, and the others keep Hartree–Fock's energies, which are often too deep. The rates depend strongly on those levels, so they're rougher than the peak. It's the total over all the ions that a collision gives, but leaves out excitation followed by autoionisation. Orbitals of like energies are listed together. Atoms beyond Ne have that basis uncontracted, and SBKJC core potentials, after Huo and Kim (Chem. Phys. Lett. 319, 576). Ionisation from those cores is left out.", "on_G₀W₀'s_levels": "The same sum, on ωB97X-D3(BJ)'s orbitals in that basis, with their binding energies from PySCF's G₀W₀ (density-fitted, by analytic continuation), and with no level moved. Each estimates a band of the photoelectron spectrum, without spin–orbit coupling, though beyond about 20 eV a real band often breaks up into satellites. Levels that DFT puts deeper than 40 eV only keep DFT's energies, and are marked so. A level's make-up is Löwdin's, in the free atoms' orbitals.", "dipole_and_polarisability": "ωB97M-V without its VV10 term, in PySCF, with all electrons in x2c-TZVPPall and diffuse functions. The polarisability is the electronic part alone, from the dipole in small static fields."}, "checks_against_measurements": ["On 13 measured peak cross sections of main-group molecules (etchants, CO2 and halides of Si, Ga, Ge and Sn), BEB on Hartree–Fock's levels is off by a mean of 1.54 Å² (20.6%), and it misses the limits that were set beforehand (20% in values, 50% in their differences, and 85% of those with the right sign). Its mean signed error is -9.8%, and its largest is 3.71 Å². Its differences between related molecules are 38% off, and 10 of the 11 that are clearly not zero have the right sign. On those 13, BEB on G₀W₀'s levels is off by 22.7%, and misses the limits too. On 7 more (alcohols, oxides of nitrogen and C2H2), which are too few to judge, the two are off by 12.5% and 20.6%, or 16.1% and 19.5% with a rough value for SiMe4.", "The rates, and the cross sections away from the peak, aren't checked.", "On 240 measured photoelectron bands up to 20 eV, of 50 small closed-shell molecules with no metal (matched in order), G₀W₀ is off by a mean of 0.24 eV (1.6%) and at most 1.0 eV, which passes the limit of 3% that was set beforehand. On 58 measured first bands of closed shells, many with heavy atoms, G₀W₀ is off by a mean of 0.15 eV (1.3%) and at most 0.5 eV, which passes the limit of 3% that was set beforehand. Radicals' aren't checked.", "On 16 measured polarisabilities (of hydrides, halides, three metallocenes and OsO4), ωB97M-V is off by a mean of 0.31 Å³ (3.6%), which passes the limit of 6% that was set beforehand, as do its trends. It had no case like this one, so this counts as unchecked."], "vertical_ionisation_energy_eV": {"ωB97M-V": 9.08, "PBE0-D3(BJ)": 8.99, "r²SCAN-D4": 8.91, "B2GP-PLYP-D3(BJ)": 9.07, "CCSD(T)": 9.14}, "Hartree–Fock_orbitals_[binding_eV,kinetic_eV,electrons]": [[9.3, 17.4, 2, "moved to the ionisation energy"], [10.8, 39.9, 2], [12.4, 24.7, 2], [14.4, 26.9, 2], [16.0, 32.7, 2], [16.3, 26.7, 2], [17.9, 31.1, 2], [23.4, 29.2, 2], [25.7, 26.3, 2], [32.6, 44.1, 2], [306.3, 435.9, 2], [423.8, 602.0, 2]], "BEB_cross_section_Å²": {"10 eV": 0.214, "12 eV": 0.795, "15 eV": 1.94, "20 eV": 4.03, "30 eV": 6.96, "50 eV": 9.22, "70 eV": 9.58, "100 eV": 9.16, "200 eV": 7.09, "500 eV": 4.07, "1000 eV": 2.45}, "its_peak": {"eV": 68, "Å²": 9.58}, "BEB_rate_coefficient_for_Maxwellian_electrons_m³_per_s": {"kT = 2 eV": {"value": 3.9e-16, "with_the_methods'_highest_and_lowest_ionisation_energies": [3.8e-16, 4.3e-16]}, "kT = 3 eV": {"value": 2.7e-15, "with_the_methods'_highest_and_lowest_ionisation_energies": [2.6e-15, 2.9e-15]}, "kT = 5 eV": {"value": 1.5e-14, "with_the_methods'_highest_and_lowest_ionisation_energies": [1.5e-14, 1.6e-14]}, "kT = 10 eV": {"value": 7.3e-14, "with_the_methods'_highest_and_lowest_ionisation_energies": [7.2e-14, 7.4e-14]}}, "on_G₀W₀'s_levels": {"G₀W₀_levels_[binding_eV,kinetic_eV,electrons,make-up]": [[9.1, 18.8, 2, "91% Se 4p"], [9.8, 40.9, 2, "66% N 2p"], [12.1, 25.4, 2, "49% Se 4p"], [13.8, 27.2, 2, "37% H 1s, 35% C 2p"], [15.0, 31.5, 2, "33% N 2p, 27% C 2p"], [15.3, 28.3, 2, "46% C 2p, 26% H 1s"], [16.7, 31.3, 2, "38% N 2p, 24% C 2p"], [21.1, 33.7, 2, "31% H 1s"], [22.8, 24.2, 2, "42% Se 4s, 20% C 2s"], [28.0, 43.7, 2, "48% N 2s"], [280.2, 435.5, 2, "99% C 1s", "DFT's"], [392.6, 601.5, 2, "100% N 1s", "DFT's"]], "BEB_cross_section_Å²": {"10 eV": 0.216, "12 eV": 0.906, "15 eV": 2.16, "20 eV": 4.53, "30 eV": 7.73, "50 eV": 10.1, "70 eV": 10.4, "100 eV": 9.94, "200 eV": 7.65, "500 eV": 4.38, "1000 eV": 2.63}, "its_peak": {"eV": 67, "Å²": 10.4}, "BEB_rate_coefficient_for_Maxwellian_electrons_m³_per_s": {"kT = 2 eV": 4.4e-16, "kT = 3 eV": 3e-15, "kT = 5 eV": 1.7e-14, "kT = 10 eV": 8.1e-14}, "agreement": "Its first level, at 9.11 eV, is within 1% of ωB97M-V's vertical ionisation energy. Its peak is 9% above that on Hartree–Fock's levels, and its rate at kT = 3 eV is 13% above theirs."}, "in_ωB97M-V": {"dipole_moment_D": 1.63, "mean_polarisability_Å³": 7.78}, "atoms_in_ωB97X-D3(BJ)_Å": "Se 0.000 0.000 0.000; H -0.231 1.041 1.026; C -0.444 2.081 -1.805; N 0.520 1.066 -1.398; H -0.052 2.614 -2.676; H -0.671 2.813 -1.017; H -1.376 1.590 -2.092; H 1.426 1.469 -1.201", "run_times": ["ωB97X-D3(BJ) relaxations of a neutral species, with its vibrations, and its single points in four functionals and with spin–orbit coupling, and its ions at that structure, its Hartree–Fock orbitals and its dipole in small fields, in PySCF (8 atoms): 276 s on 4 vCPUs (AMD EPYC).", "ωB97X-D3(BJ) single points of a neutral and its cation, with the neutral's Hartree–Fock orbitals and G0W0 levels, in PySCF (8 atoms): 37 s on 4 vCPUs (AMD EPYC)."]}